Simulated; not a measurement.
{"material": "amorphous Al₀.₇Ti₀.₃O₁.₄₁N₀.₁₆ on GaN", "family": "amorphous insulators on GaN and silicon carbide", "design": {"channel": "GaN", "host": "Al", "guest": "Ti", "share": 0.3, "nitrogen": 0.1}, "what": "one periodic stack of amorphous Al₀.₇Ti₀.₃O₁.₄₁N₀.₁₆ and GaN(0001), with two interfaces", "formula": "Al35Ga120Ti15H18N129O78", "method": "Quenched from the melt with the learned potential PET-MAD, and partly relaxed in r²SCAN with the channel's inner planes held. The barriers use this stack's line-up, HSE06 edges for the channel, and dielectric-dependent PBE0 edges for the vibrating glass. The channel is two mirrored halves, whose backs are capped with hydrogen and face each other across a gap.", "check_against_measurements": {"summary": "Barriers for holes were compared with 18 photoemission values from three groups, mostly of simple oxides on GaN. A change of insulator within one group's values was 0.63 eV off, against 1.03 eV for predicting no change, but among the metal oxides alone it was hardly better than predicting no change. Barriers for electrons failed the same check (1.6 eV off, no better than no change), and oxynitrides, the interface's own dipole and the other properties are unchecked.", "properties": {"barrier for holes": {"bar": "missed, with an error in a change of 0.63 eV, where 0.5 was allowed and predicting no change gives 1.03", "least_change_taken_as_resolved": "0.65 eV"}}, "failed": {"barrier for electrons": "an error in a change of 1.63 eV, against a bar of 0.50 and 1.60 for predicting no change"}}, "known_limit": "Against 12 measured cases on GaN and SiC, ten of this method's conduction edges were within about 0.8 eV, as often high as low. MgO's was about 3 eV too low, and that of an oxide of Al and Ti 1.5 eV too high. So a change in the barrier for electrons between insulators was no better than predicting none.", "caveats": ["By our own rule, a cell is partly crystallised if its cations' strongest Bragg peak is over half a perfect crystal's. Glassy ones have 0.15 to 0.4 of it, and some lie between.", "The hybrid's gaps of these glasses can miss those of real films by about 2 eV either way. Silica's is 9.9 eV against a measured 8.9 (Afanas'ev and Stesmans, 2000), and MgO's barriers on GaN are 2.3 eV for holes and 0.1 for electrons, against a measured 1.2 and 2.8 (Supardan and colleagues, 2019)."], "why_null": "On GaN, this method put the conduction edge about 3 eV too low for MgO, and 1.5 eV too high for an oxide of Al and Ti, so it gives no barrier for electrons for insulators like those.", "against_photoemission": "This very pair wasn't compared. In the check's Al₀.₆₄Ti₀.₃₆O₁.₆₈ on GaN, the insulator's conduction edge over the channel's valence edge is 1.55 eV above one group's measured value, and the barrier for holes is 0.66 eV above one group's measured value. Nitrogen moves the valence edge, and this design may miss by another amount.", "quench_ps": 13.8, "partly_crystallised": false, "strongest_bragg_peak_of_the_cations": 0.176, "barriers_ev": {"electrons": null, "holes": 0.496}, "r2scan_gap_at_one_k_point_ev": 1.625, "largest_force_left_ev_angstrom": 0.412, "structure_from_learned_potential": {"lattice_angstrom": [[9.567, 5.524, 0.0], [-9.567, 5.524, 0.0], [0.0, 0.0, 45.225]], "sites_fractional": [["Ga", 0.0023, 0.5038, 0.6183], ["Ga", 0.1674, 0.8347, 0.6196], ["Ga", 0.0023, 0.0067, 0.6258], ["Ga", 0.1771, 0.3388, 0.6248], ["Ga", 0.341, 0.6714, 0.6205], ["Ga", 0.3362, 0.1685, 0.6203], ["Ga", 0.5068, 0.508, 0.6179], ["Ga", 0.6717, 0.8392, 0.617], ["Ga", 0.5006, 0.0032, 0.6188], ["Ga", 0.6656, 0.3363, 0.6192], ["Ga", 0.8387, 0.6701, 0.6186], ["Ga", 0.8367, 0.1706, 0.6189], ["N", 0.1722, 0.6706, 0.6067], ["N", 0.333, 0.001, 0.6057], ["N", 0.1669, 0.1682, 0.6085], ["N", 0.3365, 0.5038, 0.6064], ["N", 0.5035, 0.8379, 0.6053], ["N", 0.4987, 0.3366, 0.6057], ["N", 0.6745, 0.6733, 0.6042], ["N", 0.8415, 0.0066, 0.6061], ["N", 0.6683, 0.1694, 0.606], ["N", 0.8336, 0.5016, 0.6051], ["N", 0.0043, 0.8425, 0.6075], ["N", 0.0085, 0.3377, 0.6075], ["Ga", 0.168, 0.6675, 0.5629], ["Ga", 0.3331, 0.0003, 0.5626], ["Ga", 0.1656, 0.1666, 0.5645], ["Ga", 0.3326, 0.4997, 0.5632], ["Ga", 0.4999, 0.8335, 0.5624], ["Ga", 0.4993, 0.3333, 0.5626], ["Ga", 0.6678, 0.6673, 0.5618], ["Ga", 0.836, 0.0013, 0.5629], ["Ga", 0.6669, 0.1668, 0.5627], ["Ga", 0.833, 0.5, 0.5622], ["Ga", 0.0008, 0.8361, 0.5635], ["Ga", 0.0024, 0.3338, 0.5635], ["N", 0.0, 0.5, 0.5488], ["N", 0.1667, 0.8333, 0.5488], ["N", 0.0, 0.0, 0.5488], ["N", 0.1667, 0.3333, 0.5488], ["N", 0.3333, 0.6667, 0.5488], ["N", 0.3333, 0.1667, 0.5488], ["N", 0.5, 0.5, 0.5488], ["N", 0.6667, 0.8333, 0.5488], ["N", 0.5, 0.0, 0.5488], ["N", 0.6667, 0.3333, 0.5488], ["N", 0.8333, 0.6667, 0.5488], ["N", 0.8333, 0.1667, 0.5488], ["Ga", 0.0, 0.5, 0.5055], ["Ga", 0.1667, 0.8333, 0.5055], ["Ga", 0.0, 0.0, 0.5055], ["Ga", 0.1667, 0.3333, 0.5055], ["Ga", 0.3333, 0.6667, 0.5055], ["Ga", 0.3333, 0.1667, 0.5055], ["Ga", 0.5, 0.5, 0.5055], ["Ga", 0.6667, 0.8333, 0.5055], ["Ga", 0.5, 0.0, 0.5055], ["Ga", 0.6667, 0.3333, 0.5055], ["Ga", 0.8333, 0.6667, 0.5055], ["Ga", 0.8333, 0.1667, 0.5055], ["N", 0.1667, 0.6667, 0.4914], ["N", 0.3333, 1.0, 0.4914], ["N", 0.1667, 0.1667, 0.4914], ["N", 0.3333, 0.5, 0.4914], ["N", 0.5, 0.8333, 0.4914], ["N", 0.5, 0.3333, 0.4914], ["N", 0.6667, 0.6667, 0.4914], ["N", 0.8333, 1.0, 0.4914], ["N", 0.6667, 0.1667, 0.4914], ["N", 0.8333, 0.5, 0.4914], ["N", 0.0, 0.8333, 0.4914], ["N", 1.0, 0.3333, 0.4914], ["Ga", 0.1667, 0.6667, 0.4481], ["Ga", 0.3333, 1.0, 0.4481], ["Ga", 0.1667, 0.1667, 0.4481], ["Ga", 0.3333, 0.5, 0.4481], ["Ga", 0.5, 0.8333, 0.4481], ["Ga", 0.5, 0.3333, 0.4481], ["Ga", 0.6667, 0.6667, 0.4481], ["Ga", 0.8333, 1.0, 0.4481], ["Ga", 0.6667, 0.1667, 0.4481], ["Ga", 0.8333, 0.5, 0.4481], ["Ga", 0.0, 0.8333, 0.4481], ["Ga", 1.0, 0.3333, 0.4481], ["N", 0.0, 0.5, 0.434], ["N", 0.1667, 0.8333, 0.434], ["N", 0.0, 0.0, 0.434], ["N", 0.1667, 0.3333, 0.434], ["N", 0.3333, 0.6667, 0.434], ["N", 0.3333, 0.1667, 0.434], ["N", 0.5, 0.5, 0.434], ["N", 0.6667, 0.8333, 0.434], ["N", 0.5, 0.0, 0.434], ["N", 0.6667, 0.3333, 0.434], ["N", 0.8333, 0.6667, 0.434], ["N", 0.8333, 0.1667, 0.434], ["Ga", 0.0, 0.5, 0.3907], ["Ga", 0.1667, 0.8333, 0.3907], ["Ga", 0.0, 0.0, 0.3907], ["Ga", 0.1667, 0.3333, 0.3907], ["Ga", 0.3333, 0.6667, 0.3907], ["Ga", 0.3333, 0.1667, 0.3907], ["Ga", 0.5, 0.5, 0.3907], ["Ga", 0.6667, 0.8333, 0.3907], ["Ga", 0.5, 0.0, 0.3907], ["Ga", 0.6667, 0.3333, 0.3907], ["Ga", 0.8333, 0.6667, 0.3907], ["Ga", 0.8333, 0.1667, 0.3907], ["N", 0.1667, 0.6667, 0.3765], ["N", 0.3333, 1.0, 0.3765], ["N", 0.1667, 0.1667, 0.3765], ["N", 0.3333, 0.5, 0.3765], ["N", 0.5, 0.8333, 0.3765], ["N", 0.5, 0.3333, 0.3765], ["N", 0.6667, 0.6667, 0.3765], ["N", 0.8333, 1.0, 0.3765], ["N", 0.6667, 0.1667, 0.3765], ["N", 0.8333, 0.5, 0.3765], ["N", 0.0, 0.8333, 0.3765], ["N", 1.0, 0.3333, 0.3765], ["H", 0.3333, 1.0, 0.354], ["H", 0.1667, 0.1667, 0.354], ["H", 0.3333, 0.5, 0.354], ["H", 0.5, 0.8333, 0.354], ["H", 0.6667, 0.6667, 0.354], ["H", 0.6667, 0.1667, 0.354], ["H", 0.8333, 0.5, 0.354], ["H", 0.0, 0.8333, 0.354], ["H", 1.0, 0.3333, 0.354], ["Ga", 0.9918, 0.5002, 0.0015], ["Ga", 0.1653, 0.8324, 0.0025], ["Ga", 0.9996, 0.0025, 0.9981], ["Ga", 0.161, 0.3361, 0.9993], ["Ga", 0.3342, 0.6651, 0.0024], ["Ga", 0.3263, 0.1658, 0.001], ["Ga", 0.4954, 0.4973, 0.0004], ["Ga", 0.6669, 0.8287, 0.9983], ["Ga", 0.4988, 0.9985, 0.0028], ["Ga", 0.6589, 0.324, 0.9974], ["Ga", 0.8295, 0.6646, 0.9978], ["Ga", 0.829, 0.1596, 0.0016], ["N", 0.1654, 0.6639, 0.015], ["N", 0.3315, 0.0007, 0.0151], ["N", 0.1603, 0.1699, 0.0145], ["N", 0.3304, 0.497, 0.0147], ["N", 0.5022, 0.8312, 0.0147], ["N", 0.4973, 0.3316, 0.0132], ["N", 0.6637, 0.6621, 0.0136], ["N", 0.831, 0.9941, 0.0146], ["N", 0.665, 0.1653, 0.015], ["N", 0.8218, 0.4954, 0.0135], ["N", 0.9963, 0.8319, 0.0129], ["N", 0.9936, 0.3318, 0.0139], ["Ga", 0.1666, 0.6662, 0.058], ["Ga", 0.3333, 0.0006, 0.0581], ["Ga", 0.1651, 0.167, 0.0573], ["Ga", 0.333, 0.499, 0.0578], ["Ga", 0.5015, 0.8332, 0.0577], ["Ga", 0.5005, 0.3333, 0.0569], ["Ga", 0.6668, 0.6665, 0.0569], ["Ga", 0.8332, 0.9986, 0.0572], ["Ga", 0.6671, 0.1676, 0.0577], ["Ga", 0.8307, 0.4993, 0.0569], ["Ga", 0.9985, 0.8333, 0.0568], ["Ga", 0.9995, 0.3329, 0.0573], ["N", 0.0, 0.5, 0.0716], ["N", 0.1667, 0.8333, 0.0716], ["N", 0.0, 0.0, 0.0716], ["N", 0.1667, 0.3333, 0.0716], ["N", 0.3333, 0.6667, 0.0716], ["N", 0.3333, 0.1667, 0.0716], ["N", 0.5, 0.5, 0.0716], ["N", 0.6667, 0.8333, 0.0716], ["N", 0.5, 0.0, 0.0716], ["N", 0.6667, 0.3333, 0.0716], ["N", 0.8333, 0.6667, 0.0716], ["N", 0.8333, 0.1667, 0.0716], ["Ga", 0.0, 0.5, 0.1149], ["Ga", 0.1667, 0.8333, 0.1149], ["Ga", 0.0, 0.0, 0.1149], ["Ga", 0.1667, 0.3333, 0.1149], ["Ga", 0.3333, 0.6667, 0.1149], ["Ga", 0.3333, 0.1667, 0.1149], ["Ga", 0.5, 0.5, 0.1149], ["Ga", 0.6667, 0.8333, 0.1149], ["Ga", 0.5, 0.0, 0.1149], ["Ga", 0.6667, 0.3333, 0.1149], ["Ga", 0.8333, 0.6667, 0.1149], ["Ga", 0.8333, 0.1667, 0.1149], ["N", 0.1667, 0.6667, 0.129], ["N", 0.3333, 1.0, 0.129], ["N", 0.1667, 0.1667, 0.129], ["N", 0.3333, 0.5, 0.129], ["N", 0.5, 0.8333, 0.129], ["N", 0.5, 0.3333, 0.129], ["N", 0.6667, 0.6667, 0.129], ["N", 0.8333, 1.0, 0.129], ["N", 0.6667, 0.1667, 0.129], ["N", 0.8333, 0.5, 0.129], ["N", 0.0, 0.8333, 0.129], ["N", 1.0, 0.3333, 0.129], ["Ga", 0.1667, 0.6667, 0.1723], ["Ga", 0.3333, 1.0, 0.1723], ["Ga", 0.1667, 0.1667, 0.1723], ["Ga", 0.3333, 0.5, 0.1723], ["Ga", 0.5, 0.8333, 0.1723], ["Ga", 0.5, 0.3333, 0.1723], ["Ga", 0.6667, 0.6667, 0.1723], ["Ga", 0.8333, 1.0, 0.1723], ["Ga", 0.6667, 0.1667, 0.1723], ["Ga", 0.8333, 0.5, 0.1723], ["Ga", 0.0, 0.8333, 0.1723], ["Ga", 1.0, 0.3333, 0.1723], ["N", 0.0, 0.5, 0.1864], ["N", 0.1667, 0.8333, 0.1864], ["N", 0.0, 0.0, 0.1864], ["N", 0.1667, 0.3333, 0.1864], ["N", 0.3333, 0.6667, 0.1864], ["N", 0.3333, 0.1667, 0.1864], ["N", 0.5, 0.5, 0.1864], ["N", 0.6667, 0.8333, 0.1864], ["N", 0.5, 0.0, 0.1864], ["N", 0.6667, 0.3333, 0.1864], ["N", 0.8333, 0.6667, 0.1864], ["N", 0.8333, 0.1667, 0.1864], ["Ga", 0.0, 0.5, 0.2297], ["Ga", 0.1667, 0.8333, 0.2297], ["Ga", 0.0, 0.0, 0.2297], ["Ga", 0.1667, 0.3333, 0.2297], ["Ga", 0.3333, 0.6667, 0.2297], ["Ga", 0.3333, 0.1667, 0.2297], ["Ga", 0.5, 0.5, 0.2297], ["Ga", 0.6667, 0.8333, 0.2297], ["Ga", 0.5, 0.0, 0.2297], ["Ga", 0.6667, 0.3333, 0.2297], ["Ga", 0.8333, 0.6667, 0.2297], ["Ga", 0.8333, 0.1667, 0.2297], ["N", 0.1667, 0.6667, 0.2439], ["N", 0.3333, 1.0, 0.2439], ["N", 0.1667, 0.1667, 0.2439], ["N", 0.3333, 0.5, 0.2439], ["N", 0.5, 0.8333, 0.2439], ["N", 0.5, 0.3333, 0.2439], ["N", 0.6667, 0.6667, 0.2439], ["N", 0.8333, 1.0, 0.2439], ["N", 0.6667, 0.1667, 0.2439], ["N", 0.8333, 0.5, 0.2439], ["N", 0.0, 0.8333, 0.2439], ["N", 1.0, 0.3333, 0.2439], ["H", 0.3333, 1.0, 0.2664], ["H", 0.1667, 0.1667, 0.2664], ["H", 0.3333, 0.5, 0.2664], ["H", 0.5, 0.8333, 0.2664], ["H", 0.6667, 0.6667, 0.2664], ["H", 0.6667, 0.1667, 0.2664], ["H", 0.8333, 0.5, 0.2664], ["H", 0.0, 0.8333, 0.2664], ["H", 1.0, 0.3333, 0.2664], ["O", 0.6355, 0.1864, 0.9074], ["O", 0.971, 0.7617, 0.7115], ["O", 0.9749, 0.5156, 0.9617], ["O", 0.8012, 0.119, 0.9616], ["Al", 0.8294, 0.7732, 0.8262], ["Al", 0.4502, 0.5486, 0.8777], ["Al", 0.3704, 0.9263, 0.7795], ["Al", 0.9984, 0.6582, 0.6816], ["O", 0.7507, 0.5919, 0.8091], ["O", 0.9913, 0.319, 0.7068], ["O", 0.8035, 0.3873, 0.7029], ["Al", 0.5271, 0.2088, 0.7607], ["Ti", 0.2954, 0.9612, 0.6836], ["O", 0.6914, 0.8583, 0.6579], ["O", 0.9041, 0.9567, 0.8441], ["O", 0.9788, 0.5034, 0.6587], ["Al", 0.6635, 0.7806, 0.7369], ["Al", 0.8986, 0.1098, 0.8404], ["O", 0.5899, 0.5367, 0.8601], ["O", 0.7475, 0.6963, 0.7555], ["O", 0.8218, 0.6576, 0.9556], ["O", 0.6876, 0.7825, 0.8098], ["O", 0.4172, 0.6414, 0.8487], ["N", 0.2499, 0.7611, 0.8628], ["O", 0.6649, 0.0059, 0.7029], ["Al", 0.1942, 0.6001, 0.8853], ["O", 0.9825, 0.0197, 0.6688], ["N", 0.284, 0.4947, 0.9024], ["O", 0.5279, 0.0448, 0.7601], ["O", 0.0418, 0.4846, 0.8636], ["Al", 0.6713, 0.8515, 0.8967], ["O", 0.7994, 0.2331, 0.7518], ["O", 0.6195, 0.4548, 0.9149], ["N", 0.213, 0.7716, 0.7624], ["O", 0.3245, 0.3822, 0.8566], ["O", 0.3453, 0.1149, 0.7642], ["Ti", 0.2725, 0.238, 0.688], ["N", 0.231, 0.3536, 0.6656], ["O", 0.8542, 0.6798, 0.6599], ["Ti", 0.4327, 0.8226, 0.8443], ["O", 0.7036, 0.9386, 0.7581], ["O", 0.8118, 0.8775, 0.7078], ["Al", 0.8109, 0.0086, 0.6798], ["O", 0.8945, 0.3694, 0.8081], ["N", 0.2817, 0.5539, 0.7176], ["O", 0.4601, 0.9723, 0.6593], ["O", 0.1449, 0.6261, 0.9215], ["Al", 0.5473, 0.2709, 0.9226], ["O", 0.8922, 0.5825, 0.9046], ["O", 0.1392, 0.1607, 0.9047], ["O", 0.1789, 0.8275, 0.9616], ["O", 0.5447, 0.2337, 0.7218], ["O", 0.3302, 0.1365, 0.6611], ["Al", 0.9252, 0.4164, 0.7332], ["O", 0.8706, 0.7289, 0.8625], ["O", 0.3603, 0.679, 0.9603], ["O", 0.964, 0.8498, 0.7976], ["Al", 0.337, 0.5217, 0.9422], ["O", 0.6228, 0.2591, 0.9583], ["O", 0.9066, 0.1201, 0.7999], ["N", 0.35, 0.8531, 0.7072], ["O", 0.1549, 0.129, 0.7948], ["O", 0.2497, 0.9316, 0.8073], ["Al", 0.976, 0.0091, 0.786], ["O", 0.0549, 0.5897, 0.7125], ["Ti", 0.0962, 0.7802, 0.7899], ["O", 0.4384, 0.3856, 0.6979], ["Ti", 0.3768, 0.5353, 0.6873], ["Al", 0.8327, 0.9843, 0.9421], ["Al", 0.244, 0.0798, 0.8213], ["O", 0.9561, 0.3213, 0.914], ["Al", 0.1443, 0.3779, 0.7282], ["O", 0.1497, 0.814, 0.6626], ["O", 0.3777, 0.6821, 0.6613], ["O", 0.7119, 0.3949, 0.8535], ["Al", 0.205, 0.1327, 0.7546], ["Ti", 0.2855, 0.9296, 0.8781], ["N", 0.0949, 0.8741, 0.9096], ["Al", 0.0001, 0.9363, 0.7096], ["Ti", 0.9964, 0.6845, 0.9325], ["O", 0.4627, 0.0131, 0.8609], ["O", 0.2054, 0.2573, 0.7295], ["O", 0.2907, 0.1684, 0.9622], ["O", 0.4947, 0.9795, 0.9617], ["Ti", 0.7332, 0.5279, 0.8773], ["O", 0.3726, 0.1397, 0.9112], ["O", 0.526, 0.6862, 0.765], ["O", 0.021, 0.0052, 0.7479], ["Al", 0.6232, 0.6213, 0.787], ["Al", 0.2248, 0.685, 0.7283], ["O", 0.1711, 0.406, 0.96], ["O", 0.4866, 0.5193, 0.9586], ["Al", 0.6549, 0.1127, 0.942], ["Al", 0.6734, 0.0648, 0.7404], ["Al", 0.1904, 0.31, 0.8827], ["O", 0.6325, 0.3188, 0.6587], ["O", 0.608, 0.8961, 0.8659], ["Al", 0.8367, 0.6348, 0.7346], ["O", 0.5563, 0.5682, 0.6572], ["Al", 0.9313, 0.3116, 0.8768], ["Al", 0.8151, 0.4766, 0.7951], ["O", 0.0376, 0.2453, 0.8606], ["O", 0.7872, 0.1632, 0.8598], ["Ti", 0.1994, 0.0753, 0.9294], ["N", 0.6267, 0.3384, 0.7892], ["O", 0.556, 0.7098, 0.7038], ["N", 0.4603, 0.8643, 0.8055], ["O", 0.8773, 0.5287, 0.757], ["Al", 0.0573, 0.5007, 0.8241], ["O", 0.6799, 0.9919, 0.9173], ["O", 0.0099, 0.6237, 0.812], ["O", 0.4083, 0.2139, 0.8301], ["O", 0.4714, 0.4783, 0.804], ["Al", 0.8995, 0.3393, 0.6783], ["Al", 0.3393, 0.486, 0.8247], ["Ti", 0.7004, 0.6936, 0.6783], ["O", 0.3774, 0.8848, 0.9104], ["Al", 0.6262, 0.0643, 0.88], ["Al", 0.0553, 0.4484, 0.9388], ["O", 0.0536, 0.3961, 0.7587], ["Al", 0.5883, 0.8352, 0.788], ["O", 0.5801, 0.6738, 0.9067], ["O", 0.1653, 0.9938, 0.8564], ["Ti", 0.6199, 0.368, 0.6954], ["Ti", 0.4888, 0.8533, 0.6851], ["Ti", 0.9903, 0.905, 0.8797], ["O", 0.9966, 0.0194, 0.9577], ["Ti", 0.5588, 0.3765, 0.8239], ["Al", 0.9186, 0.2696, 0.7813], ["O", 0.8388, 0.173, 0.6603], ["O", 0.8512, 0.913, 0.9052], ["O", 0.7049, 0.5632, 0.7065], ["O", 0.1894, 0.4759, 0.8126], ["O", 0.7006, 0.8144, 0.9581], ["Al", 0.6516, 0.6235, 0.9388], ["O", 0.1939, 0.0293, 0.7063], ["Ti", 0.3316, 0.8233, 0.9453]]}, "structure_after_r2scan": {"lattice_angstrom": [[9.567, 5.524, 0.0], [-9.567, 5.524, 0.0], [0.0, 0.0, 45.225]], "sites_fractional": [["Ga", 0.9997, 0.4998, 0.6193], ["Ga", 0.1629, 0.829, 0.6205], ["Ga", 0.9981, 0.0063, 0.6244], ["Ga", 0.1725, 0.3335, 0.6243], ["Ga", 0.3387, 0.6674, 0.621], ["Ga", 0.332, 0.162, 0.6206], ["Ga", 0.5044, 0.5052, 0.6183], ["Ga", 0.6697, 0.8372, 0.6173], ["Ga", 0.4973, 0.9986, 0.6194], ["Ga", 0.6675, 0.3324, 0.6205], ["Ga", 0.8363, 0.6679, 0.6194], ["Ga", 0.8332, 0.1666, 0.6194], ["N", 0.1695, 0.6661, 0.6069], ["N", 0.3294, 0.9955, 0.6058], ["N", 0.167, 0.1662, 0.6075], ["N", 0.3345, 0.5001, 0.6063], ["N", 0.5008, 0.8342, 0.6054], ["N", 0.4998, 0.3327, 0.6074], ["N", 0.6722, 0.6708, 0.6046], ["N", 0.8367, 0.0038, 0.6052], ["N", 0.6643, 0.1656, 0.6059], ["N", 0.8318, 0.4995, 0.6054], ["N", 0.0017, 0.8392, 0.6075], ["N", 0.005, 0.3341, 0.6074], ["Ga", 0.1675, 0.6669, 0.5633], ["Ga", 0.3325, 0.9994, 0.5629], ["Ga", 0.1659, 0.1665, 0.5642], ["Ga", 0.3323, 0.4994, 0.5633], ["Ga", 0.4997, 0.8333, 0.5627], ["Ga", 0.4999, 0.3328, 0.5634], ["Ga", 0.6679, 0.6674, 0.5622], ["Ga", 0.835, 0.001, 0.5628], ["Ga", 0.6664, 0.1664, 0.5629], ["Ga", 0.8328, 0.4999, 0.5627], ["Ga", 0.0005, 0.8355, 0.5638], ["Ga", 0.0018, 0.3334, 0.5638], ["N", 0.0, 0.5, 0.5488], ["N", 0.1667, 0.8333, 0.5488], ["N", 0.0, 0.0, 0.5488], ["N", 0.1667, 0.3333, 0.5488], ["N", 0.3333, 0.6667, 0.5488], ["N", 0.3333, 0.1667, 0.5488], ["N", 0.5, 0.5, 0.5488], ["N", 0.6667, 0.8333, 0.5488], ["N", 0.5, 0.0, 0.5488], ["N", 0.6667, 0.3333, 0.5488], ["N", 0.8333, 0.6667, 0.5488], ["N", 0.8333, 0.1667, 0.5488], ["Ga", 0.0, 0.5, 0.5055], ["Ga", 0.1667, 0.8333, 0.5055], ["Ga", 0.0, 0.0, 0.5055], ["Ga", 0.1667, 0.3333, 0.5055], ["Ga", 0.3333, 0.6667, 0.5055], ["Ga", 0.3333, 0.1667, 0.5055], ["Ga", 0.5, 0.5, 0.5055], ["Ga", 0.6667, 0.8333, 0.5055], ["Ga", 0.5, 0.0, 0.5055], ["Ga", 0.6667, 0.3333, 0.5055], ["Ga", 0.8333, 0.6667, 0.5055], ["Ga", 0.8333, 0.1667, 0.5055], ["N", 0.1667, 0.6667, 0.4914], ["N", 0.3333, 1.0, 0.4914], ["N", 0.1667, 0.1667, 0.4914], ["N", 0.3333, 0.5, 0.4914], ["N", 0.5, 0.8333, 0.4914], ["N", 0.5, 0.3333, 0.4914], ["N", 0.6667, 0.6667, 0.4914], ["N", 0.8333, 1.0, 0.4914], ["N", 0.6667, 0.1667, 0.4914], ["N", 0.8333, 0.5, 0.4914], ["N", 0.0, 0.8333, 0.4914], ["N", 1.0, 0.3333, 0.4914], ["Ga", 0.1667, 0.6667, 0.4481], ["Ga", 0.3333, 1.0, 0.4481], ["Ga", 0.1667, 0.1667, 0.4481], ["Ga", 0.3333, 0.5, 0.4481], ["Ga", 0.5, 0.8333, 0.4481], ["Ga", 0.5, 0.3333, 0.4481], ["Ga", 0.6667, 0.6667, 0.4481], ["Ga", 0.8333, 1.0, 0.4481], ["Ga", 0.6667, 0.1667, 0.4481], ["Ga", 0.8333, 0.5, 0.4481], ["Ga", 0.0, 0.8333, 0.4481], ["Ga", 1.0, 0.3333, 0.4481], ["N", 0.0, 0.5, 0.434], ["N", 0.1667, 0.8333, 0.434], ["N", 0.0, 0.0, 0.434], ["N", 0.1667, 0.3333, 0.434], ["N", 0.3333, 0.6667, 0.434], ["N", 0.3333, 0.1667, 0.434], ["N", 0.5, 0.5, 0.434], ["N", 0.6667, 0.8333, 0.434], ["N", 0.5, 0.0, 0.434], ["N", 0.6667, 0.3333, 0.434], ["N", 0.8333, 0.6667, 0.434], ["N", 0.8333, 0.1667, 0.434], ["Ga", 0.0, 0.5, 0.3907], ["Ga", 0.1667, 0.8333, 0.3907], ["Ga", 0.0, 0.0, 0.3907], ["Ga", 0.1667, 0.3333, 0.3907], ["Ga", 0.3333, 0.6667, 0.3907], ["Ga", 0.3333, 0.1667, 0.3907], ["Ga", 0.5, 0.5, 0.3907], ["Ga", 0.6667, 0.8333, 0.3907], ["Ga", 0.5, 0.0, 0.3907], ["Ga", 0.6667, 0.3333, 0.3907], ["Ga", 0.8333, 0.6667, 0.3907], ["Ga", 0.8333, 0.1667, 0.3907], ["N", 0.1667, 0.6667, 0.3765], ["N", 0.3333, 1.0, 0.3765], ["N", 0.1667, 0.1667, 0.3765], ["N", 0.3333, 0.5, 0.3765], ["N", 0.5, 0.8333, 0.3765], ["N", 0.5, 0.3333, 0.3765], ["N", 0.6667, 0.6667, 0.3765], ["N", 0.8333, 1.0, 0.3765], ["N", 0.6667, 0.1667, 0.3765], ["N", 0.8333, 0.5, 0.3765], ["N", 0.0, 0.8333, 0.3765], ["N", 1.0, 0.3333, 0.3765], ["H", 0.3333, 1.0, 0.354], ["H", 0.1667, 0.1667, 0.354], ["H", 0.3333, 0.5, 0.354], ["H", 0.5, 0.8333, 0.354], ["H", 0.6667, 0.6667, 0.354], ["H", 0.6667, 0.1667, 0.354], ["H", 0.8333, 0.5, 0.354], ["H", 0.0, 0.8333, 0.354], ["H", 1.0, 0.3333, 0.354], ["Ga", 0.9935, 0.5018, 0.0022], ["Ga", 0.1681, 0.8339, 0.0008], ["Ga", 0.0026, 0.0014, 0.9988], ["Ga", 0.1631, 0.3398, 0.9993], ["Ga", 0.3348, 0.6699, 0.0016], ["Ga", 0.3348, 0.1684, 0.9983], ["Ga", 0.4972, 0.5011, 0.0006], ["Ga", 0.6719, 0.8357, 0.0007], ["Ga", 0.504, 0.002, 0.001], ["Ga", 0.6647, 0.3258, 0.9971], ["Ga", 0.8298, 0.6636, 0.9982], ["Ga", 0.8336, 0.1629, 0.0029], ["N", 0.1663, 0.6666, 0.015], ["N", 0.3358, 0.0026, 0.0142], ["N", 0.1682, 0.1723, 0.0125], ["N", 0.3317, 0.5009, 0.0146], ["N", 0.5043, 0.8348, 0.0146], ["N", 0.5013, 0.3348, 0.0125], ["N", 0.6659, 0.6656, 0.0141], ["N", 0.838, 0.9982, 0.0155], ["N", 0.6681, 0.1659, 0.0153], ["N", 0.8235, 0.4968, 0.0142], ["N", 0.9986, 0.8316, 0.013], ["N", 0.9976, 0.3348, 0.0148], ["Ga", 0.1667, 0.6669, 0.0578], ["Ga", 0.3339, 0.0008, 0.0572], ["Ga", 0.167, 0.1676, 0.0564], ["Ga", 0.3331, 0.4998, 0.0576], ["Ga", 0.5011, 0.8339, 0.0576], ["Ga", 0.5007, 0.3334, 0.0564], ["Ga", 0.6671, 0.6665, 0.0572], ["Ga", 0.8342, 0.9994, 0.0579], ["Ga", 0.6667, 0.1672, 0.0578], ["Ga", 0.8306, 0.4993, 0.0571], ["Ga", 0.9991, 0.8329, 0.0567], ["Ga", 0.0002, 0.3336, 0.0577], ["N", 0.0, 0.5, 0.0716], ["N", 0.1667, 0.8333, 0.0716], ["N", 0.0, 0.0, 0.0716], ["N", 0.1667, 0.3333, 0.0716], ["N", 0.3333, 0.6667, 0.0716], ["N", 0.3333, 0.1667, 0.0716], ["N", 0.5, 0.5, 0.0716], ["N", 0.6667, 0.8333, 0.0716], ["N", 0.5, 0.0, 0.0716], ["N", 0.6667, 0.3333, 0.0716], ["N", 0.8333, 0.6667, 0.0716], ["N", 0.8333, 0.1667, 0.0716], ["Ga", 0.0, 0.5, 0.1149], ["Ga", 0.1667, 0.8333, 0.1149], ["Ga", 0.0, 0.0, 0.1149], ["Ga", 0.1667, 0.3333, 0.1149], ["Ga", 0.3333, 0.6667, 0.1149], ["Ga", 0.3333, 0.1667, 0.1149], ["Ga", 0.5, 0.5, 0.1149], ["Ga", 0.6667, 0.8333, 0.1149], ["Ga", 0.5, 0.0, 0.1149], ["Ga", 0.6667, 0.3333, 0.1149], ["Ga", 0.8333, 0.6667, 0.1149], ["Ga", 0.8333, 0.1667, 0.1149], ["N", 0.1667, 0.6667, 0.129], ["N", 0.3333, 1.0, 0.129], ["N", 0.1667, 0.1667, 0.129], ["N", 0.3333, 0.5, 0.129], ["N", 0.5, 0.8333, 0.129], ["N", 0.5, 0.3333, 0.129], ["N", 0.6667, 0.6667, 0.129], ["N", 0.8333, 1.0, 0.129], ["N", 0.6667, 0.1667, 0.129], ["N", 0.8333, 0.5, 0.129], ["N", 0.0, 0.8333, 0.129], ["N", 1.0, 0.3333, 0.129], ["Ga", 0.1667, 0.6667, 0.1723], ["Ga", 0.3333, 1.0, 0.1723], ["Ga", 0.1667, 0.1667, 0.1723], ["Ga", 0.3333, 0.5, 0.1723], ["Ga", 0.5, 0.8333, 0.1723], ["Ga", 0.5, 0.3333, 0.1723], ["Ga", 0.6667, 0.6667, 0.1723], ["Ga", 0.8333, 1.0, 0.1723], ["Ga", 0.6667, 0.1667, 0.1723], ["Ga", 0.8333, 0.5, 0.1723], ["Ga", 0.0, 0.8333, 0.1723], ["Ga", 1.0, 0.3333, 0.1723], ["N", 0.0, 0.5, 0.1864], ["N", 0.1667, 0.8333, 0.1864], ["N", 0.0, 0.0, 0.1864], ["N", 0.1667, 0.3333, 0.1864], ["N", 0.3333, 0.6667, 0.1864], ["N", 0.3333, 0.1667, 0.1864], ["N", 0.5, 0.5, 0.1864], ["N", 0.6667, 0.8333, 0.1864], ["N", 0.5, 0.0, 0.1864], ["N", 0.6667, 0.3333, 0.1864], ["N", 0.8333, 0.6667, 0.1864], ["N", 0.8333, 0.1667, 0.1864], ["Ga", 0.0, 0.5, 0.2297], ["Ga", 0.1667, 0.8333, 0.2297], ["Ga", 0.0, 0.0, 0.2297], ["Ga", 0.1667, 0.3333, 0.2297], ["Ga", 0.3333, 0.6667, 0.2297], ["Ga", 0.3333, 0.1667, 0.2297], ["Ga", 0.5, 0.5, 0.2297], ["Ga", 0.6667, 0.8333, 0.2297], ["Ga", 0.5, 0.0, 0.2297], ["Ga", 0.6667, 0.3333, 0.2297], ["Ga", 0.8333, 0.6667, 0.2297], ["Ga", 0.8333, 0.1667, 0.2297], ["N", 0.1667, 0.6667, 0.2439], ["N", 0.3333, 1.0, 0.2439], ["N", 0.1667, 0.1667, 0.2439], ["N", 0.3333, 0.5, 0.2439], ["N", 0.5, 0.8333, 0.2439], ["N", 0.5, 0.3333, 0.2439], ["N", 0.6667, 0.6667, 0.2439], ["N", 0.8333, 1.0, 0.2439], ["N", 0.6667, 0.1667, 0.2439], ["N", 0.8333, 0.5, 0.2439], ["N", 0.0, 0.8333, 0.2439], ["N", 1.0, 0.3333, 0.2439], ["H", 0.3333, 1.0, 0.2664], ["H", 0.1667, 0.1667, 0.2664], ["H", 0.3333, 0.5, 0.2664], ["H", 0.5, 0.8333, 0.2664], ["H", 0.6667, 0.6667, 0.2664], ["H", 0.6667, 0.1667, 0.2664], ["H", 0.8333, 0.5, 0.2664], ["H", 0.0, 0.8333, 0.2664], ["H", 1.0, 0.3333, 0.2664], ["O", 0.6173, 0.1687, 0.9077], ["O", 0.9556, 0.7364, 0.7137], ["O", 0.9628, 0.5053, 0.9628], ["O", 0.8257, 0.1298, 0.9631], ["Al", 0.8337, 0.7462, 0.8253], ["Al", 0.4606, 0.542, 0.8806], ["Al", 0.3749, 0.8965, 0.781], ["Al", 0.9904, 0.6399, 0.6841], ["O", 0.7507, 0.5706, 0.8105], ["O", 0.9578, 0.3156, 0.7048], ["O", 0.813, 0.4446, 0.7068], ["Al", 0.5201, 0.2013, 0.7598], ["Ti", 0.2849, 0.9436, 0.6837], ["O", 0.6863, 0.8544, 0.6582], ["O", 0.9254, 0.964, 0.8393], ["O", 0.9656, 0.4953, 0.6591], ["Al", 0.6583, 0.7647, 0.7378], ["Al", 0.9112, 0.1138, 0.8408], ["O", 0.6069, 0.5325, 0.8661], ["O", 0.7434, 0.6752, 0.7553], ["O", 0.8085, 0.6535, 0.9565], ["O", 0.6979, 0.7687, 0.81], ["O", 0.4338, 0.6346, 0.8505], ["N", 0.2455, 0.7406, 0.8597], ["O", 0.6632, 0.0016, 0.7035], ["Al", 0.1999, 0.5945, 0.8864], ["O", 0.9784, 0.0352, 0.6642], ["N", 0.2865, 0.4877, 0.9035], ["O", 0.511, 0.0324, 0.7595], ["O", 0.0452, 0.4687, 0.8651], ["Al", 0.6836, 0.8597, 0.8967], ["O", 0.7907, 0.2239, 0.7525], ["O", 0.522, 0.353, 0.912], ["N", 0.2251, 0.7438, 0.7636], ["O", 0.3373, 0.3743, 0.8589], ["O", 0.3496, 0.158, 0.7575], ["Ti", 0.2468, 0.2129, 0.6871], ["N", 0.2238, 0.3426, 0.6649], ["O", 0.8447, 0.6755, 0.6607], ["Ti", 0.4367, 0.8082, 0.846], ["O", 0.6932, 0.9243, 0.7582], ["O", 0.8156, 0.8732, 0.7075], ["Al", 0.8117, 0.0095, 0.6794], ["O", 0.9021, 0.3646, 0.8082], ["N", 0.2765, 0.5312, 0.7166], ["O", 0.4525, 0.9619, 0.6593], ["O", 0.108, 0.594, 0.919], ["Al", 0.4897, 0.1997, 0.9308], ["O", 0.8428, 0.547, 0.9061], ["O", 0.1732, 0.1461, 0.9065], ["O", 0.1784, 0.8347, 0.9601], ["O", 0.5689, 0.2387, 0.7211], ["O", 0.3235, 0.1245, 0.6611], ["Al", 0.9295, 0.4215, 0.7338], ["O", 0.8869, 0.7348, 0.8613], ["O", 0.3464, 0.6854, 0.9603], ["O", 0.9696, 0.8299, 0.7983], ["Al", 0.3333, 0.5301, 0.9429], ["O", 0.6372, 0.2566, 0.9588], ["O", 0.9102, 0.119, 0.8005], ["N", 0.3481, 0.8425, 0.7071], ["O", 0.1543, 0.1204, 0.7977], ["O", 0.2512, 0.9242, 0.8014], ["Al", 0.9742, 0.993, 0.7934], ["O", 0.0673, 0.5862, 0.7131], ["Ti", 0.0937, 0.7547, 0.7865], ["O", 0.4211, 0.3569, 0.6973], ["Ti", 0.371, 0.5199, 0.6861], ["Al", 0.8467, 0.995, 0.9415], ["Al", 0.2434, 0.0587, 0.8207], ["O", 0.9196, 0.2971, 0.9175], ["Al", 0.119, 0.3594, 0.7229], ["O", 0.1409, 0.7966, 0.6629], ["O", 0.3755, 0.672, 0.6612], ["O", 0.6711, 0.3374, 0.8543], ["Al", 0.1904, 0.1392, 0.7572], ["Ti", 0.2787, 0.904, 0.8778], ["N", 0.0725, 0.8434, 0.9093], ["Al", 0.9903, 0.9097, 0.7176], ["Ti", 0.9755, 0.66, 0.9294], ["O", 0.4545, 0.997, 0.8616], ["O", 0.1675, 0.2302, 0.7259], ["O", 0.3368, 0.1622, 0.9578], ["O", 0.5122, 0.9873, 0.9598], ["Ti", 0.6673, 0.4341, 0.8854], ["O", 0.3431, 0.0228, 0.9175], ["O", 0.5264, 0.6711, 0.7667], ["O", 0.0149, 0.9916, 0.7529], ["Al", 0.6242, 0.6031, 0.7873], ["Al", 0.2344, 0.6705, 0.7282], ["O", 0.1662, 0.4048, 0.96], ["O", 0.49, 0.539, 0.9597], ["Al", 0.697, 0.1403, 0.9396], ["Al", 0.6655, 0.054, 0.7415], ["Al", 0.2078, 0.2981, 0.8854], ["O", 0.6763, 0.3165, 0.6616], ["O", 0.6168, 0.9033, 0.8669], ["Al", 0.8162, 0.5961, 0.7332], ["O", 0.55, 0.5565, 0.6577], ["Al", 0.9391, 0.3012, 0.8797], ["Al", 0.8178, 0.463, 0.7956], ["O", 0.0433, 0.227, 0.867], ["O", 0.7977, 0.1652, 0.8596], ["Ti", 0.1749, 0.0243, 0.9319], ["N", 0.6309, 0.3275, 0.7877], ["O", 0.5505, 0.7097, 0.7043], ["N", 0.4733, 0.856, 0.8077], ["O", 0.8932, 0.5331, 0.7599], ["Al", 0.065, 0.4931, 0.8257], ["O", 0.7074, 0.0033, 0.9187], ["O", 0.0228, 0.6193, 0.8136], ["O", 0.4063, 0.193, 0.8279], ["O", 0.4764, 0.4668, 0.8061], ["Al", 0.8495, 0.3304, 0.6773], ["Al", 0.3473, 0.4758, 0.827], ["Ti", 0.696, 0.6909, 0.6786], ["O", 0.368, 0.8084, 0.9074], ["Al", 0.6281, 0.073, 0.8767], ["Al", 0.0365, 0.4327, 0.9397], ["O", 0.0492, 0.3823, 0.7567], ["Al", 0.5955, 0.8209, 0.7896], ["O", 0.5908, 0.6832, 0.9091], ["O", 0.1739, 0.9755, 0.8562], ["Ti", 0.6022, 0.3644, 0.695], ["Ti", 0.4901, 0.8469, 0.6855], ["Ti", 0.9905, 0.898, 0.8766], ["O", 0.0102, 0.0135, 0.9575], ["Ti", 0.5583, 0.3531, 0.8225], ["Al", 0.9164, 0.2608, 0.7805], ["O", 0.8193, 0.166, 0.66], ["O", 0.8632, 0.9182, 0.9047], ["O", 0.6726, 0.5558, 0.7071], ["O", 0.1953, 0.4627, 0.8152], ["O", 0.7135, 0.8338, 0.9606], ["Al", 0.6583, 0.6658, 0.9441], ["O", 0.1699, 0.0015, 0.7042], ["Ti", 0.3473, 0.8509, 0.9426]]}, "definitions": "The barrier for holes is the channel's valence edge less the insulator's, and that for electrons is the insulator's conduction edge less the channel's. By our own rule, the glass's valence edge passes over one filled level for every 20 anions, which in oxides usually puts it 0.2 to 0.7 eV under the highest, and with nitrogen can put it further. Its conduction edge passes over up to as many empty levels that are spread over fewer than ten atoms.", "run_times": ["r²SCAN and HSE06 on the channel's crystal (4 atoms): 11 s on 16 vCPUs (Intel Xeon).", "melt, quench and vibrations of the glass with PET-MAD, 6 runs (121 atoms): 2,040 to 2,513 s each on 4 vCPUs (AMD EPYC).", "r²SCAN relaxation of the glass in the DFT code, 6 runs (121 atoms): 172 to 491 s each on 16 vCPUs (AMD EPYC, Intel Xeon).", "levels of the glass in the DFT code, once with HSE06 and twice with dielectric-dependent PBE0, 6 runs (121 atoms): 249 to 931 s each on 16 vCPUs (AMD EPYC, Intel Xeon).", "melt and quench of the insulator on the channel with PET-MAD, 10 runs (305 atoms): 1,387 to 2,086 s each on 16 vCPUs (AMD EPYC, Intel Xeon).", "r²SCAN relaxation of the stack in the DFT code, 10 runs (395 atoms): 350 to 659 s each on 16 vCPUs (AMD EPYC, Intel Xeon)."]}